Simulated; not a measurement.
{"formula": "Hf2RhAl3", "space_group": "P6_3/mmc", "property": "electric field gradients and quadrupole couplings", "method": {"name": "r²SCAN", "program": "dft", "known_error": "In our tests on 74 crystals, none a known magnet or with a U, 83 quadrupole couplings lay typically 10% from the measured ones, but small ones can be far off, and in four salts with nearly degenerate d orbitals Fe's Mössbauer splittings were mostly 1.6 to 3 times too large."}, "notes": ["The gradients are for atoms at rest. Vzz is the tensor's principal value of largest size. A coupling is the size of eQVzz/h, for the isotope's tabulated quadrupole moment Q (Stone, IAEA, INDC(NDS)-0833, 2021).", "Spin–orbit coupling is left out, which can move the gradients at and beside Hf. In our tests it moved some heavy elements' by next to nothing, and Bi's in Bi₂Se₃ by over half.", "The gradients are those of the magnetic state, whose order, uneven filling of the orbitals or slight distortion can give a site a gradient or an asymmetry that the structure's symmetry forbids. Where it makes a site's atoms differ, the largest is given. An NQR line leaves out the hyperfine field of that order, which would split it.", "The remaining notes are on the crystal's structure and ground state.", "r²SCAN can give a metal moments that are too large, or that the real one lacks, and can choose the wrong order."], "caution": "Some of these results are doubtful; see the notes after them.", "values": {"sites": {"Hf": {"Vzz_1e21_V_per_m2": 1.21, "asymmetry": 0.0, "isotope": "177Hf", "quadrupole_coupling_size_MHz": 98.5, "highest_NQR_line_MHz": 21.1}, "Rh": {"Vzz_1e21_V_per_m2": 3.05, "asymmetry": 0.0}, "Al": {"Vzz_1e21_V_per_m2": -1.37, "asymmetry": 0.25, "Vzz_axis": "along c", "isotope": "27Al", "quadrupole_coupling_size_MHz": 4.85, "highest_NQR_line_MHz": 1.44}}}, "structure": {"cell": {"a": 5.262, "c": 8.337}, "sites": [["Hf", "4f", "1/3", "2/3", 0.0622], ["Rh", "2a", 0, 0, 0], ["Al", "6h", 0.8321, 0.6642, 0.25]], "relaxed_in": "r²SCAN", "starting_structure": "a calculated one from the Alexandria database"}, "ground_state": {"method": "r²SCAN", "program": "dft", "energy_above_hull_meV_per_atom": 0, "magnetic_order": "ferromagnetic"}, "notes_on_the_results": {"notes": ["By Löwdin's projections, Al's p orbital along the axis of Vzz holds 0.92 electrons, and the two across it 0.76 each on average. These counts move charge from anions to cations, so they compare only between sites with like neighbours, and to about 0.03 electron. In our tests an imbalance of under 0.2 electron followed the gradient poorly.", "At Hf and Rh, a coarser mesh of k-points may change the gradient by up to a quarter, or by 0.04 × 10²¹ V/m² where it is small.", "The remaining notes are on the crystal's structure and ground state.", "Learned potentials relaxed some other structures of this formula and put them higher, and DFT didn't calculate them, so one may still be lower."]}, "run_times": {"this_property": ["r²SCAN single point with electric field gradients, 2 runs (12 atoms, spin-polarised): 18 s (600 k-points) and 89 s (1,152 k-points) on 16 vCPUs.", "r²SCAN single point (12 atoms, 600 k-points, spin-polarised): 22 s on 16 vCPUs (AMD EPYC).", "Together these used 34 vCPU-minutes."]}}